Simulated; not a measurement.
{"series": "Crystals in P6_3/mmc with 6 Rh and 2 X in the primitive cell: Hall coefficients", "what_changes": "the element X, and at times its site or the structure's type", "about": "These values are gathered from the members' own records, and the series may have further members that aren't given here. A pair of members is compared in the methods that have both. The methods disagree on it if two put it in opposite orders, each by more than any stated margin, and it's otherwise too close to tell if one is within that margin. Signs are counted likewise. A percentage is null where the mean size is within the margin. Agreement between methods doesn't show that they're right.", "quantities": [{"quantity": "the mean weak-field Hall coefficient at 295 K, for equal mean free paths, in 1e-10 m³/C", "methods_and_checks": ["Plane-wave PAW DFT, on perfect crystals at zero pressure, some of which may really be disordered, or stable only at another pressure or temperature. The main method is r²SCAN. Every method takes the main one's 0 K lattice. The transport is semiclassical, and the scattering isn't calculated: all states are assumed to have equal paths. The mean is a third of the Hall tensor's trace, and is negative for electrons. Our Hall coefficients missed their lab check, which was fixed beforehand for equal paths. In 15 nonmagnetic compounds at room temperature, two of them silicides and none an aluminide, the main method's differed from the measured ones by a median 59%, with one sign wrong, and 5 of 14 elements' signs were wrong too. For equal times the compounds' differed by 57%, with no sign wrong. With the phonons' own scattering they differed by 39%, with no sign wrong, in the 14 that gave a value. Most of the measurements are of films or were read off figures, and three doubtful ones were left out. Other studies of three of our worst misses, which we looked for only afterwards, differ from those used by up to tenfold and lie nearer to ours, so these figures may overstate our errors up to twofold."], "members": [{"member": "NbRh3 (P6_3/mmc)", "note": "In HSE06 the program warned of a possible lower state, with a gap or unpaired spins, though true metals can get that warning too. None was searched for. At 0 K, finer settings move r²SCAN's Hall tensor for equal paths by over 5% of its largest component. ", "r²SCAN": 1.29, "PBEsol": 1.3, "LAK": 1.28, "HSE06": 1.41, "r²SCAN with spin–orbit coupling": 1.25}, {"member": "MoRh3 (P6_3/mmc)", "note": "In HSE06 the program warned of a possible lower state, with a gap or unpaired spins, though true metals can get that warning too. None was searched for.", "r²SCAN": 0.933, "PBEsol": 0.932, "LAK": 0.931, "HSE06": 0.922, "r²SCAN with spin–orbit coupling": 0.912}, {"member": "WRh3 (P6_3/mmc)", "note": "In HSE06 the program warned of a possible lower state, with a gap or unpaired spins, though true metals can get that warning too. None was searched for.", "r²SCAN": 1.14, "PBEsol": 1.06, "LAK": 1.41, "HSE06": 1.79, "r²SCAN with spin–orbit coupling": 1.29}], "agreement": {"margin": 0.05, "all methods": {"on_each_member's_sign": {"agree": 3, "disagree": 0}, "on_each_pair's_order": {"agree": 2, "disagree": 1}}, "PBEsol against r²SCAN": {"on_each_member's_sign": {"agree": 3, "disagree": 0}, "on_each_pair's_order": {"agree": 3, "disagree": 0}, "mean_difference": -0.0237, "mean_absolute_difference_as_percent_of_the_mean_size": 2.7, "mean_absolute_difference_in_changes_between_members_as_percent_of_their_mean_size": 25.2}, "LAK against r²SCAN": {"on_each_member's_sign": {"agree": 3, "disagree": 0}, "on_each_pair's_order": {"agree": 2, "disagree": 1}, "mean_difference": 0.086, "mean_absolute_difference_as_percent_of_the_mean_size": 8.4, "mean_absolute_difference_in_changes_between_members_as_percent_of_their_mean_size": 78.4}, "HSE06 against r²SCAN": {"on_each_member's_sign": {"agree": 3, "disagree": 0}, "on_each_pair's_order": {"agree": 2, "disagree": 1}, "mean_difference": 0.253, "mean_absolute_difference_as_percent_of_the_mean_size": 23.2, "mean_absolute_difference_in_changes_between_members_as_percent_of_their_mean_size": 185.2}, "r²SCAN with spin–orbit coupling against r²SCAN": {"on_each_member's_sign": {"agree": 3, "disagree": 0}, "on_each_pair's_order": {"agree": 2, "disagree": 0, "too_close_to_tell": 1}, "mean_difference": 0.0297, "mean_absolute_difference_as_percent_of_the_mean_size": 6.3, "mean_absolute_difference_in_changes_between_members_as_percent_of_their_mean_size": 53.2}}}, {"quantity": "the mean weak-field Hall coefficient at 295 K, for equal relaxation times, in 1e-10 m³/C", "methods_and_checks": ["Plane-wave PAW DFT, on perfect crystals at zero pressure, some of which may really be disordered, or stable only at another pressure or temperature. The main method is r²SCAN. Every method takes the main one's 0 K lattice. The transport is semiclassical, and the scattering isn't calculated: all states are assumed to have equal times. The mean is a third of the Hall tensor's trace, and is negative for electrons. Our Hall coefficients missed their lab check, which was fixed beforehand for equal paths. In 15 nonmagnetic compounds at room temperature, two of them silicides and none an aluminide, the main method's differed from the measured ones by a median 59%, with one sign wrong, and 5 of 14 elements' signs were wrong too. For equal times the compounds' differed by 57%, with no sign wrong. With the phonons' own scattering they differed by 39%, with no sign wrong, in the 14 that gave a value. Most of the measurements are of films or were read off figures, and three doubtful ones were left out. Other studies of three of our worst misses, which we looked for only afterwards, differ from those used by up to tenfold and lie nearer to ours, so these figures may overstate our errors up to twofold."], "members": [{"member": "NbRh3 (P6_3/mmc)", "note": "In HSE06 the program warned of a possible lower state, with a gap or unpaired spins, though true metals can get that warning too. None was searched for. At 0 K, finer settings move r²SCAN's Hall tensor for equal paths by over 5% of its largest component. ", "r²SCAN": 2.85, "PBEsol": 2.86, "LAK": 2.86, "HSE06": 2.88, "r²SCAN with spin–orbit coupling": 2.82}, {"member": "MoRh3 (P6_3/mmc)", "note": "In HSE06 the program warned of a possible lower state, with a gap or unpaired spins, though true metals can get that warning too. None was searched for.", "r²SCAN": 4.24, "PBEsol": 4.17, "LAK": 4.28, "HSE06": 4.54, "r²SCAN with spin–orbit coupling": 4.25}, {"member": "WRh3 (P6_3/mmc)", "note": "In HSE06 the program warned of a possible lower state, with a gap or unpaired spins, though true metals can get that warning too. None was searched for.", "r²SCAN": 5.36, "PBEsol": 5.09, "LAK": 5.85, "HSE06": 5.84, "r²SCAN with spin–orbit coupling": 5.43}], "agreement": {"margin": 0.05, "all methods": {"on_each_member's_sign": {"agree": 3, "disagree": 0}, "on_each_pair's_order": {"agree": 3, "disagree": 0}}, "PBEsol against r²SCAN": {"on_each_member's_sign": {"agree": 3, "disagree": 0}, "on_each_pair's_order": {"agree": 3, "disagree": 0}, "mean_difference": -0.11, "mean_absolute_difference_as_percent_of_the_mean_size": 2.8, "mean_absolute_difference_in_changes_between_members_as_percent_of_their_mean_size": 11.2}, "LAK against r²SCAN": {"on_each_member's_sign": {"agree": 3, "disagree": 0}, "on_each_pair's_order": {"agree": 3, "disagree": 0}, "mean_difference": 0.18, "mean_absolute_difference_as_percent_of_the_mean_size": 4.3, "mean_absolute_difference_in_changes_between_members_as_percent_of_their_mean_size": 19.1}, "HSE06 against r²SCAN": {"on_each_member's_sign": {"agree": 3, "disagree": 0}, "on_each_pair's_order": {"agree": 3, "disagree": 0}, "mean_difference": 0.27, "mean_absolute_difference_as_percent_of_the_mean_size": 6.5, "mean_absolute_difference_in_changes_between_members_as_percent_of_their_mean_size": 17.9}, "r²SCAN with spin–orbit coupling against r²SCAN": {"on_each_member's_sign": {"agree": 3, "disagree": 0}, "on_each_pair's_order": {"agree": 3, "disagree": 0}, "mean_difference": 0.0167, "mean_absolute_difference_as_percent_of_the_mean_size": 0.9, "mean_absolute_difference_in_changes_between_members_as_percent_of_their_mean_size": 4.0}}}, {"quantity": "the mean weak-field Hall coefficient at 295 K, for the phonons' own scattering, in 1e-10 m³/C", "methods_and_checks": ["Plane-wave PAW DFT, on perfect crystals at zero pressure, some of which may really be disordered, or stable only at another pressure or temperature. The main method is r²SCAN. The linearised Boltzmann equation was solved at 295 K, at each functional's own 0 K lattice and without spin–orbit coupling, with harmonic phonons and their couplings from density-functional perturbation theory. It leaves out thermal expansion, anharmonicity, defects and all other scattering. The mean is a third of the Hall tensor's trace, and is negative for electrons. Our Hall coefficients missed their lab check, which was fixed beforehand for equal paths. In 15 nonmagnetic compounds at room temperature, two of them silicides and none an aluminide, the main method's differed from the measured ones by a median 59%, with one sign wrong, and 5 of 14 elements' signs were wrong too. For equal times the compounds' differed by 57%, with no sign wrong. With the phonons' own scattering they differed by 39%, with no sign wrong, in the 14 that gave a value. Most of the measurements are of films or were read off figures, and three doubtful ones were left out. Other studies of three of our worst misses, which we looked for only afterwards, differ from those used by up to tenfold and lie nearer to ours, so these figures may overstate our errors up to twofold."], "members": [{"member": "NbRh3 (P6_3/mmc)", "note": "In HSE06 the program warned of a possible lower state, with a gap or unpaired spins, though true metals can get that warning too. None was searched for.", "r²SCAN": 3.89}, {"member": "MoRh3 (P6_3/mmc)", "note": "In HSE06 the program warned of a possible lower state, with a gap or unpaired spins, though true metals can get that warning too. None was searched for.", "r²SCAN": 5.4}, {"member": "WRh3 (P6_3/mmc)", "note": "In HSE06 the program warned of a possible lower state, with a gap or unpaired spins, though true metals can get that warning too. None was searched for.", "r²SCAN": 6.43}]}, {"quantity": "the transverse magnetoresistance at 295 K, in 10 T and for a path of 10 nm, in %", "methods_and_checks": ["Plane-wave PAW DFT, on perfect crystals at zero pressure, some of which may really be disordered, or stable only at another pressure or temperature. The main method is r²SCAN. Every method takes the main one's 0 K lattice. The transport is semiclassical, and the scattering isn't calculated: all states are assumed to have equal paths. It's a mean over three axes at right angles, and has no lab check."], "members": [{"member": "NbRh3 (P6_3/mmc)", "note": "In HSE06 the program warned of a possible lower state, with a gap or unpaired spins, though true metals can get that warning too. None was searched for.", "r²SCAN": 2.2, "PBEsol": 2.0, "LAK": 2.2, "HSE06": 2.2, "r²SCAN with spin–orbit coupling": 1.9}, {"member": "MoRh3 (P6_3/mmc)", "note": "In HSE06 the program warned of a possible lower state, with a gap or unpaired spins, though true metals can get that warning too. None was searched for.", "r²SCAN": 1.2, "PBEsol": 1.1, "LAK": 1.2, "HSE06": 1.2, "r²SCAN with spin–orbit coupling": 1.2}, {"member": "WRh3 (P6_3/mmc)", "note": "In HSE06 the program warned of a possible lower state, with a gap or unpaired spins, though true metals can get that warning too. None was searched for.", "r²SCAN": 1.3, "PBEsol": 1.3, "LAK": 1.3, "HSE06": 1.0, "r²SCAN with spin–orbit coupling": 1.2}], "agreement": {"margin": 0.01, "all methods": {"on_each_member's_sign": {"agree": 3, "disagree": 0}, "on_each_pair's_order": {"agree": 2, "disagree": 1}}, "PBEsol against r²SCAN": {"on_each_member's_sign": {"agree": 3, "disagree": 0}, "on_each_pair's_order": {"agree": 3, "disagree": 0}, "mean_difference": -0.1, "mean_absolute_difference_as_percent_of_the_mean_size": 6.4, "mean_absolute_difference_in_changes_between_members_as_percent_of_their_mean_size": 20.0}, "LAK against r²SCAN": {"on_each_member's_sign": {"agree": 3, "disagree": 0}, "on_each_pair's_order": {"agree": 3, "disagree": 0}, "mean_difference": 0.0, "mean_absolute_difference_as_percent_of_the_mean_size": 0.0, "mean_absolute_difference_in_changes_between_members_as_percent_of_their_mean_size": 0.0}, "HSE06 against r²SCAN": {"on_each_member's_sign": {"agree": 3, "disagree": 0}, "on_each_pair's_order": {"agree": 2, "disagree": 1}, "mean_difference": -0.1, "mean_absolute_difference_as_percent_of_the_mean_size": 6.4, "mean_absolute_difference_in_changes_between_members_as_percent_of_their_mean_size": 30.0}, "r²SCAN with spin–orbit coupling against r²SCAN": {"on_each_member's_sign": {"agree": 3, "disagree": 0}, "on_each_pair's_order": {"agree": 2, "disagree": 0, "too_close_to_tell": 1}, "mean_difference": -0.133, "mean_absolute_difference_as_percent_of_the_mean_size": 8.5, "mean_absolute_difference_in_changes_between_members_as_percent_of_their_mean_size": 30.0}}}]}